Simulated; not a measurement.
{"series": "Kr through sheets with a ten-atom hole (two fused rings) whose 8 rim atoms each carry one H", "what_changes": "the sheet", "about": "These values are gathered from the members' own records, and the series may have further members that aren't given here. A pair of members is compared in the methods that have both. The methods disagree on it if two put it in opposite orders, each by more than any stated margin, and it's otherwise too close to tell if one is within that margin. Signs are counted likewise. A percentage is null where the mean size is within the margin. Agreement between methods doesn't show that they're right.", "quantities": [{"quantity": "the highest saddle on the lowest way through that was found, over the free gas and the empty sheet (negative where it's no barrier to a molecule that comes from the gas), in eV", "methods_and_checks": ["Plane-wave PAW DFT in VASP 6.6.1, on a neutral, free-standing sheet. r²SCAN+rVV10 (in TaS₂ and NbS₂, rev-vdW-DF2) relaxed the minima and paths, which the learned potential PET-MAD-S 1.6 proposed, and the other functionals are single points at its structures. Energies are static, with no zero-point terms. This kind missed four of its five marks against measurements, in r²SCAN+rVV10, one of them only for want of two rates. The barriers out of bilayer silica's cage for Ar, Kr and Xe are 1% under, 11% over and 22% over those that we infer from release temperatures on Ru (Zhong et al., Adv. Funct. Mater. 29, 1806583), so their rise from Ar to Xe is 57% too steep. Ten wells on graphene are 19% deeper in all than values scaled from graphite's, and neon's twice as deep. Three wells' heights are within 4%. Of twelve measured limits on rates through perfect sheets, ten are met, and for two we have no rate. We found no measured barrier for a known vacancy, boundary or hole, so those are unchecked. The search can miss a lower path or minimum. Eight random cases were searched again, harder and from another seed: seven gave the same within 2 meV, and one a top 16% higher. In cells 1.8 times as large, three cases on graphene and h-BN had tops and wells within 7%. The other functionals are at the main one's lattice constant, so part of their spread is strain. In graphene and h-BN, RPBE gains about 0.8 eV for each Å by which the sheet's bonds lengthen in all, which can be most of a low barrier, and rev-vdW-DF2 a third of that. On the chalcogenides that turns the relaxations' noise into up to 0.01 eV, or all of helium's well. "], "members": [{"member": "graphene", "note": "At the top the sheet's bonds are 0.51 Å longer in all than when it is empty. By a fit across our cases, that alone lowers RPBE+D3(0)'s value by about 0.4 eV, as the sheet isn't at its own lattice constant, so the spread here isn't that of the fully relaxed methods.", "r²SCAN+rVV10": 0.43, "HSE06+D3(BJ)": 0.54, "rev-vdW-DF2": 0.34, "RPBE+D3(0)": 0.11}, {"member": "monolayer h-BN", "note": "At the top the sheet's bonds are 0.51 Å longer in all than when it is empty. By a fit across our cases, that alone lowers RPBE+D3(0)'s value by about 0.4 eV, as the sheet isn't at its own lattice constant, so the spread here isn't that of the fully relaxed methods.", "r²SCAN+rVV10": 0.37, "HSE06+D3(BJ)": 0.48, "rev-vdW-DF2": 0.28, "RPBE+D3(0)": 0.1}], "agreement": {"margin": 0.05, "all methods": {"on_each_member's_sign": {"agree": 2, "disagree": 0}, "on_each_pair's_order": {"agree": 0, "disagree": 0, "too_close_to_tell": 1}}, "HSE06+D3(BJ) against r²SCAN+rVV10": {"on_each_member's_sign": {"agree": 2, "disagree": 0}, "on_each_pair's_order": {"agree": 1, "disagree": 0}, "mean_difference": 0.11, "mean_absolute_difference_as_percent_of_the_mean_size": 27.5, "mean_absolute_difference_in_changes_between_members_as_percent_of_their_mean_size": 0.0}, "rev-vdW-DF2 against r²SCAN+rVV10": {"on_each_member's_sign": {"agree": 2, "disagree": 0}, "on_each_pair's_order": {"agree": 1, "disagree": 0}, "mean_difference": -0.09, "mean_absolute_difference_as_percent_of_the_mean_size": 22.5, "mean_absolute_difference_in_changes_between_members_as_percent_of_their_mean_size": 0.0}, "RPBE+D3(0) against r²SCAN+rVV10": {"on_each_member's_sign": {"agree": 2, "disagree": 0}, "on_each_pair's_order": {"agree": 0, "disagree": 0, "too_close_to_tell": 1}, "mean_difference": -0.295, "mean_absolute_difference_as_percent_of_the_mean_size": 73.8, "mean_absolute_difference_in_changes_between_members_as_percent_of_their_mean_size": 83.3}}}, {"quantity": "the lowest unbonded minimum that was found at the opening before any hump of the way through, from above, over the free gas and the empty sheet (negative where it binds), in eV", "methods_and_checks": ["Plane-wave PAW DFT in VASP 6.6.1, on a neutral, free-standing sheet. r²SCAN+rVV10 (in TaS₂ and NbS₂, rev-vdW-DF2) relaxed the minima and paths, which the learned potential PET-MAD-S 1.6 proposed, and the other functionals are single points at its structures. Energies are static, with no zero-point terms. This kind missed four of its five marks against measurements, in r²SCAN+rVV10, one of them only for want of two rates. The barriers out of bilayer silica's cage for Ar, Kr and Xe are 1% under, 11% over and 22% over those that we infer from release temperatures on Ru (Zhong et al., Adv. Funct. Mater. 29, 1806583), so their rise from Ar to Xe is 57% too steep. Ten wells on graphene are 19% deeper in all than values scaled from graphite's, and neon's twice as deep. Three wells' heights are within 4%. Of twelve measured limits on rates through perfect sheets, ten are met, and for two we have no rate. We found no measured barrier for a known vacancy, boundary or hole, so those are unchecked. The search can miss a lower path or minimum. Eight random cases were searched again, harder and from another seed: seven gave the same within 2 meV, and one a top 16% higher. In cells 1.8 times as large, three cases on graphene and h-BN had tops and wells within 7%. The other functionals are at the main one's lattice constant, so part of their spread is strain. In graphene and h-BN, RPBE gains about 0.8 eV for each Å by which the sheet's bonds lengthen in all, which can be most of a low barrier, and rev-vdW-DF2 a third of that. On the chalcogenides that turns the relaxations' noise into up to 0.01 eV, or all of helium's well. "], "members": [{"member": "graphene", "r²SCAN+rVV10": -0.148, "HSE06+D3(BJ)": -0.157, "rev-vdW-DF2": -0.129, "RPBE+D3(0)": -0.141}, {"member": "monolayer h-BN", "r²SCAN+rVV10": -0.125, "HSE06+D3(BJ)": -0.123, "rev-vdW-DF2": -0.122, "RPBE+D3(0)": -0.132}], "agreement": {"margin": 0.02, "all methods": {"on_each_member's_sign": {"agree": 2, "disagree": 0}, "on_each_pair's_order": {"agree": 0, "disagree": 0, "too_close_to_tell": 1}}, "HSE06+D3(BJ) against r²SCAN+rVV10": {"on_each_member's_sign": {"agree": 2, "disagree": 0}, "on_each_pair's_order": {"agree": 1, "disagree": 0}, "mean_difference": -0.0035, "mean_absolute_difference_as_percent_of_the_mean_size": 4.0, "mean_absolute_difference_in_changes_between_members_as_percent_of_their_mean_size": 47.8}, "rev-vdW-DF2 against r²SCAN+rVV10": {"on_each_member's_sign": {"agree": 2, "disagree": 0}, "on_each_pair's_order": {"agree": 0, "disagree": 0, "too_close_to_tell": 1}, "mean_difference": 0.011, "mean_absolute_difference_as_percent_of_the_mean_size": 8.1, "mean_absolute_difference_in_changes_between_members_as_percent_of_their_mean_size": 69.6}, "RPBE+D3(0) against r²SCAN+rVV10": {"on_each_member's_sign": {"agree": 2, "disagree": 0}, "on_each_pair's_order": {"agree": 0, "disagree": 0, "too_close_to_tell": 1}, "mean_difference": 0.0, "mean_absolute_difference_as_percent_of_the_mean_size": 5.1, "mean_absolute_difference_in_changes_between_members_as_percent_of_their_mean_size": 60.9}}}]}